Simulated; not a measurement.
{"formula": "Rh2CrIn", "space_group": "I4/mmm", "property": "relaxed structure and formation energy", "method": {"name": "r²SCAN", "program": "dft", "known_error": "On magnetic metals in our tests, it missed measured formation enthalpies by 0.08 eV per atom and volumes by 2% on average. Its competing phases and elements may have used any of our builds. Put on one zero, their energies agreed within 0.13 meV per atom in nine of ten, but about one magnetic run in fifty ended in another state."}, "notes": ["A learned potential took the relaxation's first steps, and DFT finished it. No distortion of lower symmetry was looked for, except any that an order of spins or orbitals brings, so the crystal may be unstable against one.", "In our tests the cohesive energies of 22 transition metals missed by 0.4 eV per atom on average, and a compound carries its elements' errors in proportion.", "The states at the Fermi level are averaged over about 0.1 eV.", "r²SCAN puts the magnetic metals Cr, Fe and Co too low in energy beside many of their compounds, so one that has been made can seem unstable, most of all where that element is among its competing phases. In our tests, the formation energies of CoSb, Co₂P, Zr₂Co, HfCo₂, FeGe, FeSi and Cr₃Si lay about 0.1 to 0.2 eV per atom above measured ones, but those of Pt's alloys with Cr or Fe (CrPt₃, FePt, FePt₃ and Fe₃Pt) lay about as far below.", "r²SCAN can give a metal moments that are too large, or that the real one lacks, and can choose the wrong order."], "values": {"formation_energy_eV_per_atom": -0.316, "energy_above_hull_meV_per_atom": 21, "cohesive_energy_eV_per_atom": 4.51, "band_gap_eV": 0.0, "states_at_fermi_level_per_eV_per_atom": 0.5, "unenhanced_sommerfeld_coefficient_mJ_per_K2_per_mol_of_atoms": 1.17, "density_g_per_cm3": 10.21, "volume_Å3_per_atom": 15.15, "magnetic_order": "antiferromagnetic", "kind_of_order_is_decided_in_this_method": true, "net_moment_μB_per_formula_unit": 0.0, "dimensions_of_bonding": 3, "is_polar": false, "nearest_neighbours_Å": {"Rh–Cr": 2.71, "Rh–In": 2.71}, "neighbours": {"Rh": "4 Cr at 2.71 Å, 4 In at 2.71 Å and 4 Rh at 3.00 Å", "Cr": "8 Rh at 2.71 Å and 4 In at 3.00 Å", "In": "8 Rh at 2.71 Å and 4 Cr at 3.00 Å"}, "lowest_mixture_of_other_formulas": [{"formula": "CrRh", "space_group": "Pmma", "share_of_atoms": 0.5, "formation_energy_eV_per_atom": -0.159, "structure_is_by_analogy": true}, {"formula": "RhIn", "space_group": "Pm-3m", "share_of_atoms": 0.5, "formation_energy_eV_per_atom": -0.515, "structure_is_from": "the Materials Project"}], "energy_above_that_mixture_meV_per_atom": 21}, "structure": {"cell": {"a": 4.237, "c": 6.751}, "sites": [["Rh", "4d", 0, 0.5, 0.25], ["Cr", "2a", 0, 0, 0], ["In", "2b", 0, 0, 0.5]], "relaxed_in": "r²SCAN", "before_relaxation": {"source": "a calculated one from the Alexandria database", "space_group": "I4/mmm", "cell": {"a": 4.153, "c": 7.134}, "sites": [["Rh", "4d", 0, 0.5, 0.25], ["Cr", "2a", 0, 0, 0], ["In", "2b", 0, 0, 0.5]]}}, "notes_on_the_results": {"notes": ["The hull is built from a list of measured and predicted phases of these elements, in the same method. Most of those were relaxed by a learned potential and then loosely by DFT, which in a few left the potential's cell as it was. Where a further search of such a phase's structure and magnetic order ended lower and lowers the hull, that result counts.", "The formation energy is relative to fcc Rh, antiferromagnetic bcc Cr and tetragonal In.", "Another structure of this formula, one built by analogy with a form of Rh₂MnIn, in space group Fm-3m, is level with the crystal, and has nearly the same volume."]}, "run_times": {"relaxation_and_ground_state": ["The learned potential PET-OMat, first guess at the structure, which DFT may not use (4 atoms): 10 s on 4 vCPUs (AMD EPYC).", "r²SCAN single point, 16 runs (spin-polarised): from 9 s (4 atoms, 144 k-points) to 32 s (8 atoms, 432 k-points, light settings) on 4 vCPUs (Intel Xeon), summing to 4.6 min.", "r²SCAN single point, 6 runs (spin-polarised): from 11 s (8 atoms, 500 k-points, light settings) to 23 s (8 atoms, 800 k-points) on 16 vCPUs (Intel Xeon), summing to 92 s.", "r²SCAN relaxation, 2 runs (4 atoms, 600 k-points, spin-polarised): 23 s (4 steps) and 34 s (8 steps) on 4 vCPUs (Intel Xeon).", "r²SCAN relaxation, 6 runs (spin-polarised): from 15 s (8 atoms, 288 k-points, 6 steps) to 35 s (8 atoms, 726 k-points, 5 steps) on 16 vCPUs (Intel Xeon), summing to 2.3 min.", "r²SCAN single point with band energies (8 atoms, 800 k-points, bands at 477 k-points, spin-polarised): 40 s on 16 vCPUs (Intel Xeon).", "Together these used 95 vCPU-minutes."]}}